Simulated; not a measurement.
{"formula": "La2YSn2", "space_group": "P4/mbm", "property": "plasma frequency and Fermi velocity", "method": {"name": "r²SCAN", "program": "The DFT code and BoltzTraP2 26.3.1", "known_error": "In our tests on 28 metals, its plasma frequencies missed the measured ones by 13% in the median and were mostly too high, most of all in the magnets Fe and FeSn, at 1.7 and 2.6 times the measured."}, "notes": ["BoltzTraP2 interpolated the bands from 441 irreducible k-points. The sums over the Fermi surface are at 300 K, without spin–orbit coupling. The plasma frequency is Drude's, unscreened. All electrons are taken to have one mean free path λ, which isn't calculated. Correlations that make electrons heavier are left out.", "These are the figures of the magnetic order that is given, and can change much with that order."], "caution": "The crystal's structure or ground state is in some doubt; see the notes after the results.", "values": {"plasma_frequency_eV": 1.85, "rms_fermi_velocity_1e5_m_per_s": 2.68, "resistivity_times_mean_free_path_1e-16_ohm_m2": 42.7, "lowest_plasma_frequency_eV": 1.34, "highest_plasma_frequency_eV": 2.07, "resistivity_times_mean_free_path_along_best_axis_1e-16_ohm_m2": 36.2, "resistivity_times_mean_free_path_along_worst_axis_1e-16_ohm_m2": 66.6, "spin_polarisation_of_current_percent": 31}, "structure": {"cell": {"a": 8.236, "c": 4.733}, "sites": [["La", "4g", 0.1723, 0.6723, 0], ["Y", "2b", 0, 0, 0.5], ["Sn", "4h", 0.3712, 0.8712, 0.5]], "relaxed_in": "r²SCAN", "starting_structure": "a calculated one from the Alexandria database"}, "ground_state": {"method": "r²SCAN", "program": "dft", "energy_above_hull_meV_per_atom": 25, "magnetic_order": "ferromagnetic"}, "notes_on_the_results": {"notes": ["The plasma frequency is 2.07 eV in the ab plane and 1.34 along c, with a root mean square of 1.85.", "The resistivity times λ is 36.2 × 10⁻¹⁶ Ω m² in the ab plane and 66.6 along c, with a harmonic mean of 42.7.", "The mean plasma frequency is 1.50 eV for the majority spin and 1.09 eV for the minority spin, which add in squares. In these sums the two spins have 0.27 and 0.32 states per eV and atom, with root-mean-square velocities of 3.21 and 2.14 × 10⁵ m/s. With one relaxation time, the current's spin polarisation is 31%, in favour of the majority spin.", "The remaining notes are on the crystal's structure and ground state.", "DFT often gives a metal weak moments that the real one lacks, so this one's may not be real."]}, "run_times": {"this_property": ["r²SCAN single point with band energies, 7 runs (10 atoms, 252 k-points, spin-polarised): from 19 s (bands at 36 k-points) to 56 s (bands at 320 k-points) on 16 vCPUs (AMD EPYC), summing to 4.5 min.", "BoltzTraP2, band interpolation and Boltzmann transport, 4 runs (10 atoms, 14 bands): from 4 s (36 irreducible k-points) to 6 s (441 irreducible k-points) on 4 vCPUs (AMD EPYC), summing to 18 s.", "Together these used 74 vCPU-minutes."]}}